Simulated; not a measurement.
{"series": "Wet etching by H₂O₂, keeping its O–O bond, with 3 further water molecules: Si–N(SiH₃)₂, with NH₂ or OH on the centre", "what_changes": "the number of OH groups on the centre", "about": "These values are gathered from the members' own records, and the series may have further members that aren't given here. A pair of members is compared in the methods that have both. The methods disagree on it if two put it in opposite orders, each by more than any stated margin, and it's otherwise too close to tell if one is within that margin. Signs are counted likewise. A percentage is null where the mean size is within the margin. Agreement between methods doesn't show that they're right.", "quantities": [{"quantity": "the free-energy barrier at 25 °C, in kJ/mol, as the largest rise from the separate reactants, their complex or an intermediate", "methods_and_checks": ["Each cluster is a free molecule, whose name gives the bond that breaks after a dash, or as atoms 1 and 2 of its SMILES, and one step's rate isn't a film's etch rate. The functionals' values are def2-TZVPD single points by PySCF 2.15.1, in SMD water unless another continuum is named, on B3LYP-D4's structures, which a learned potential proposed, and with B3LYP-D4's vibrations. Any CCSD(T) is Psi4 1.11's DLPNO, with MP2's correction to the basis limit and ωB97M-V's solvation. The separate reactants are the cluster alone, and the etchant with its waters, each at 1 mol/L but for water, which is pure. Every method's barrier is along the path whose top is the lowest found by ωB97M-V, though it may start from a minimum beside that path, and every method's highest free energy is on that same path, which needn't be the lowest by the other methods. These calculations missed their check against measurements. ωB97M-V's barriers are 13 kJ/mol (17%) off on average for molecules in water, and order 49 of 53 clearly different pairs rightly, but its differences are about as far off as the measured ones are large. Against films' etch rates it's 27 kJ/mol (30%) off for Si, Ge and their compounds, and 44 (54%) too low for metals' oxides. It orders only 24 of 35 clear pairs of films rightly, and wrongly makes nitride faster than silica in dilute HF, and Ge slower than Si in H₂O₂."]}, {"quantity": "the path's highest free energy above the separate reactants at 25 °C, in kJ/mol", "methods_and_checks": ["Each cluster is a free molecule, whose name gives the bond that breaks after a dash, or as atoms 1 and 2 of its SMILES, and one step's rate isn't a film's etch rate. The functionals' values are def2-TZVPD single points by PySCF 2.15.1, in SMD water unless another continuum is named, on B3LYP-D4's structures, which a learned potential proposed, and with B3LYP-D4's vibrations. Any CCSD(T) is Psi4 1.11's DLPNO, with MP2's correction to the basis limit and ωB97M-V's solvation. The separate reactants are the cluster alone, and the etchant with its waters, each at 1 mol/L but for water, which is pure. Every method's barrier is along the path whose top is the lowest found by ωB97M-V, though it may start from a minimum beside that path, and every method's highest free energy is on that same path, which needn't be the lowest by the other methods. These calculations missed their check against measurements. ωB97M-V's barriers are 13 kJ/mol (17%) off on average for molecules in water, and order 49 of 53 clearly different pairs rightly, but its differences are about as far off as the measured ones are large. Against films' etch rates it's 27 kJ/mol (30%) off for Si, Ge and their compounds, and 44 (54%) too low for metals' oxides. It orders only 24 of 35 clear pairs of films rightly, and wrongly makes nitride faster than silica in dilute HF, and Ge slower than Si in H₂O₂."], "members": [{"member": "Si(NH₂)₃–N(SiH₃)₂", "ωB97M-V": 58.0, "PBE0-D3(BJ)": 54.4, "r²SCAN-D4": 45.4, "LC-ωPBE-D3(BJ)": 56.8, "ωB97M-V in C-PCM": 69.3}, {"member": "Si(OH)₃–N(SiH₃)₂", "ωB97M-V": 102.1, "PBE0-D3(BJ)": 97.2, "r²SCAN-D4": 84.8, "LC-ωPBE-D3(BJ)": 101.7, "ωB97M-V in C-PCM": 106.3}], "agreement": {"margin": 4.0, "all methods": {"on_each_member's_sign": {"agree": 2, "disagree": 0}, "on_each_pair's_order": {"agree": 1, "disagree": 0}}, "PBE0-D3(BJ) against ωB97M-V": {"on_each_member's_sign": {"agree": 2, "disagree": 0}, "on_each_pair's_order": {"agree": 1, "disagree": 0}, "mean_difference": -4.25, "mean_absolute_difference_as_percent_of_the_mean_size": 5.3, "mean_absolute_difference_in_changes_between_members_as_percent_of_their_mean_size": 2.9}, "r²SCAN-D4 against ωB97M-V": {"on_each_member's_sign": {"agree": 2, "disagree": 0}, "on_each_pair's_order": {"agree": 1, "disagree": 0}, "mean_difference": -14.9, "mean_absolute_difference_as_percent_of_the_mean_size": 18.7, "mean_absolute_difference_in_changes_between_members_as_percent_of_their_mean_size": 10.7}, "LC-ωPBE-D3(BJ) against ωB97M-V": {"on_each_member's_sign": {"agree": 2, "disagree": 0}, "on_each_pair's_order": {"agree": 1, "disagree": 0}, "mean_difference": -0.8, "mean_absolute_difference_as_percent_of_the_mean_size": 1.0, "mean_absolute_difference_in_changes_between_members_as_percent_of_their_mean_size": 1.8}, "ωB97M-V in C-PCM against ωB97M-V": {"on_each_member's_sign": {"agree": 2, "disagree": 0}, "on_each_pair's_order": {"agree": 1, "disagree": 0}, "mean_difference": 7.75, "mean_absolute_difference_as_percent_of_the_mean_size": 9.7, "mean_absolute_difference_in_changes_between_members_as_percent_of_their_mean_size": 16.1}}}, {"quantity": "the free energy of the whole reaction with the neutral reagent, between separate molecules with no explicit water at 25 °C, in kJ/mol", "methods_and_checks": ["Each cluster is a free molecule, whose name gives the bond that breaks after a dash, or as atoms 1 and 2 of its SMILES, and one step's rate isn't a film's etch rate. The functionals' values are def2-TZVPD single points by PySCF 2.15.1, in SMD water unless another continuum is named, on B3LYP-D4's structures, which a learned potential proposed, and with B3LYP-D4's vibrations. Any CCSD(T) is Psi4 1.11's DLPNO, with MP2's correction to the basis limit and ωB97M-V's solvation. The separate reactants are the cluster alone, and the etchant with its waters, each at 1 mol/L but for water, which is pure.", "Against eight measured equilibria, ωB97M-V's net reactions are 28 kJ/mol (109%) too favourable for the four in which HF replaces a borate's OH, and 6 (47%) off on average for the rest."], "members": [{"member": "Si(NH₂)₃–N(SiH₃)₂", "ωB97M-V": -25.9, "PBE0-D3(BJ)": -21.2, "r²SCAN-D4": -32.1, "LC-ωPBE-D3(BJ)": -17.4, "CCSD(T)": -25.8, "ωB97M-V in C-PCM": -28.6}, {"member": "Si(OH)₃–N(SiH₃)₂", "ωB97M-V": -15.9, "PBE0-D3(BJ)": -12.1, "r²SCAN-D4": -21.3, "LC-ωPBE-D3(BJ)": -8.1, "CCSD(T)": -16.7, "ωB97M-V in C-PCM": -19.2}], "agreement": {"margin": 4.0, "all methods": {"on_each_member's_sign": {"agree": 2, "disagree": 0}, "on_each_pair's_order": {"agree": 1, "disagree": 0}}, "PBE0-D3(BJ) against ωB97M-V": {"on_each_member's_sign": {"agree": 2, "disagree": 0}, "on_each_pair's_order": {"agree": 1, "disagree": 0}, "mean_difference": 4.25, "mean_absolute_difference_as_percent_of_the_mean_size": 20.3, "mean_absolute_difference_in_changes_between_members_as_percent_of_their_mean_size": 9.0}, "r²SCAN-D4 against ωB97M-V": {"on_each_member's_sign": {"agree": 2, "disagree": 0}, "on_each_pair's_order": {"agree": 1, "disagree": 0}, "mean_difference": -5.8, "mean_absolute_difference_as_percent_of_the_mean_size": 27.8, "mean_absolute_difference_in_changes_between_members_as_percent_of_their_mean_size": 8.0}, "LC-ωPBE-D3(BJ) against ωB97M-V": {"on_each_member's_sign": {"agree": 2, "disagree": 0}, "on_each_pair's_order": {"agree": 1, "disagree": 0}, "mean_difference": 8.15, "mean_absolute_difference_as_percent_of_the_mean_size": 39.0, "mean_absolute_difference_in_changes_between_members_as_percent_of_their_mean_size": 7.0}, "CCSD(T) against ωB97M-V": {"on_each_member's_sign": {"agree": 2, "disagree": 0}, "on_each_pair's_order": {"agree": 1, "disagree": 0}, "mean_difference": -0.35, "mean_absolute_difference_as_percent_of_the_mean_size": 2.2, "mean_absolute_difference_in_changes_between_members_as_percent_of_their_mean_size": 9.0}, "ωB97M-V in C-PCM against ωB97M-V": {"on_each_member's_sign": {"agree": 2, "disagree": 0}, "on_each_pair's_order": {"agree": 1, "disagree": 0}, "mean_difference": -3.0, "mean_absolute_difference_as_percent_of_the_mean_size": 14.4, "mean_absolute_difference_in_changes_between_members_as_percent_of_their_mean_size": 6.0}}}]}